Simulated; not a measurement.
{"series": "Exchange of I in MI3 with H2S, in the gas", "what_changes": "the central atom, M", "about": "These values are gathered from the members' own records, and the series may have further members that aren't given here. A pair of members is compared in the methods that have both. The methods disagree on it if two put it in opposite orders, each by more than any stated margin, and it's otherwise too close to tell if one is within that margin. Signs are counted likewise. A percentage is null where the mean size is within the margin. Agreement between methods doesn't show that they're right.", "quantities": [{"quantity": "the reaction's enthalpy at 298 K, in kJ/mol", "methods_and_checks": ["Single points, in Gaussian bases, on PBE0-D3(BJ) structures, with shared vibrational and spin–orbit terms. CCSD(T) is in a triple-zeta basis, with MP2's correction to quadruple zeta. A member may never have been made. The check that follows covers only the members that are marked as within it. On 30 measured exchange enthalpies (nearly all the mean, per ligand, of replacing all of a centre's halides, methyls or hydrides with HF or water), ωB97M-V is off by a mean of 5 kJ/mol (11%), and passes the marks that were set beforehand."], "members": [{"member": "AlI3", "ωB97M-V": 30.7, "PBE0-D3(BJ)": 32.1, "r²SCAN-D4": 29.7, "ωB97M(2)": 33.8, "CCSD(T)": 32.2}, {"member": "GaI3", "ωB97M-V": 33.8, "PBE0-D3(BJ)": 35.2, "r²SCAN-D4": 33.0, "ωB97M(2)": 36.4, "CCSD(T)": 34.9}, {"member": "InI3", "ωB97M-V": 50.1, "PBE0-D3(BJ)": 51.1, "r²SCAN-D4": 49.7, "ωB97M(2)": 53.6, "CCSD(T)": 51.6}], "agreement": {"margin": 4.0, "all methods": {"on_each_member's_sign": {"agree": 3, "disagree": 0}, "on_each_pair's_order": {"agree": 2, "disagree": 0, "too_close_to_tell": 1}}, "PBE0-D3(BJ) against ωB97M-V": {"on_each_member's_sign": {"agree": 3, "disagree": 0}, "on_each_pair's_order": {"agree": 2, "disagree": 0, "too_close_to_tell": 1}, "mean_difference": 1.27, "mean_absolute_difference_as_percent_of_the_mean_size": 3.3, "mean_absolute_difference_in_changes_between_members_as_percent_of_their_mean_size": 2.1}, "r²SCAN-D4 against ωB97M-V": {"on_each_member's_sign": {"agree": 3, "disagree": 0}, "on_each_pair's_order": {"agree": 2, "disagree": 0, "too_close_to_tell": 1}, "mean_difference": -0.733, "mean_absolute_difference_as_percent_of_the_mean_size": 1.9, "mean_absolute_difference_in_changes_between_members_as_percent_of_their_mean_size": 3.1}, "ωB97M(2) against ωB97M-V": {"on_each_member's_sign": {"agree": 3, "disagree": 0}, "on_each_pair's_order": {"agree": 2, "disagree": 0, "too_close_to_tell": 1}, "mean_difference": 3.07, "mean_absolute_difference_as_percent_of_the_mean_size": 8.0, "mean_absolute_difference_in_changes_between_members_as_percent_of_their_mean_size": 4.6}, "CCSD(T) against ωB97M-V": {"on_each_member's_sign": {"agree": 3, "disagree": 0}, "on_each_pair's_order": {"agree": 2, "disagree": 0, "too_close_to_tell": 1}, "mean_difference": 1.37, "mean_absolute_difference_as_percent_of_the_mean_size": 3.6, "mean_absolute_difference_in_changes_between_members_as_percent_of_their_mean_size": 2.1}}}, {"quantity": "the saddle point's enthalpy over the separate reactants at 298 K, in kJ/mol", "methods_and_checks": ["Single points, in Gaussian bases, on PBE0-D3(BJ) structures, with shared vibrational and spin–orbit terms. CCSD(T) is in a triple-zeta basis, with MP2's correction to quadruple zeta. A member may never have been made. The check that follows covers only the members that are marked as within it. A check on 9 measured activation energies (of β-hydride elimination from alkyls of B, Al and Ga, and of the decay of SiH4, Si2H6 and GeH4) missed its marks, as only 5 gave a saddle in PBE0. With ωB97M-V added for such saddles, 9 of the same cases give one, and ωB97M-V is off by a mean of 10 kJ/mol (6.3%), and most on Si2H6, whose saddle lies under its products. Its changes between like molecules are 83% off, and too few are clear for a verdict. Any complex of the two reactants isn't calculated here. Where a Lewis acid meets a base such as NH3 or H2O, the barrier from their complex can be higher by 100 kJ/mol or more."], "members": [{"member": "AlI3", "note": "In enthalpy the saddle lies below the separate products, so parting those takes more than this barrier.", "ωB97M-V": 17.2, "PBE0-D3(BJ)": 5.1, "r²SCAN-D4": 8.8, "ωB97M(2)": 22.7, "CCSD(T)": 20.1}, {"member": "GaI3", "ωB97M-V": 38.6, "PBE0-D3(BJ)": 20.2, "r²SCAN-D4": 19.8, "ωB97M(2)": 40.6, "CCSD(T)": 37.3}, {"member": "InI3", "note": "In enthalpy the saddle lies below the separate products, so parting those takes more than this barrier.", "ωB97M-V": 35.1, "PBE0-D3(BJ)": 23.7, "r²SCAN-D4": 23.2, "ωB97M(2)": 38.0, "CCSD(T)": 35.3}], "agreement": {"margin": 4.0, "all methods": {"on_each_member's_sign": {"agree": 3, "disagree": 0}, "on_each_pair's_order": {"agree": 2, "disagree": 0, "too_close_to_tell": 1}}, "PBE0-D3(BJ) against ωB97M-V": {"on_each_member's_sign": {"agree": 3, "disagree": 0}, "on_each_pair's_order": {"agree": 2, "disagree": 0, "too_close_to_tell": 1}, "mean_difference": -14.0, "mean_absolute_difference_as_percent_of_the_mean_size": 46.1, "mean_absolute_difference_in_changes_between_members_as_percent_of_their_mean_size": 32.7}, "r²SCAN-D4 against ωB97M-V": {"on_each_member's_sign": {"agree": 3, "disagree": 0}, "on_each_pair's_order": {"agree": 2, "disagree": 0, "too_close_to_tell": 1}, "mean_difference": -13.0, "mean_absolute_difference_as_percent_of_the_mean_size": 43.0, "mean_absolute_difference_in_changes_between_members_as_percent_of_their_mean_size": 48.6}, "ωB97M(2) against ωB97M-V": {"on_each_member's_sign": {"agree": 3, "disagree": 0}, "on_each_pair's_order": {"agree": 2, "disagree": 0, "too_close_to_tell": 1}, "mean_difference": 3.47, "mean_absolute_difference_as_percent_of_the_mean_size": 11.4, "mean_absolute_difference_in_changes_between_members_as_percent_of_their_mean_size": 16.4}, "CCSD(T) against ωB97M-V": {"on_each_member's_sign": {"agree": 3, "disagree": 0}, "on_each_pair's_order": {"agree": 2, "disagree": 0, "too_close_to_tell": 1}, "mean_difference": 0.6, "mean_absolute_difference_as_percent_of_the_mean_size": 4.8, "mean_absolute_difference_in_changes_between_members_as_percent_of_their_mean_size": 19.6}}}]}